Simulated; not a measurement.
{"formula": "MgPt5Ge", "space_group": "P4/mmm", "property": "Bader charges", "method": {"name": "r²SCAN, with Bader's analysis of the density", "program": "our DFT code", "known_error": "In our tests on over 100 crystals, our DFT code's and VASP's mean charges of an element differed by 0.01 e in the median, and by about 0.3 e at most, in perchlorates, where our DFT code's match a calculation with all the electrons."}, "notes": ["Sites are numbered by element in the order of the structure's list, and are given only where an element's atoms differ by 0.05 e or more.", "A Bader charge is not an oxidation state: in a salt it's usually smaller, and in an alloy it also counts how the atoms share the space.", "Our own script averages the atoms' charges, and gives any maximum of the density on a bond between two like atoms of a non-metal or metalloid to those atoms.", "Electrons between the atoms, as in an electride, count as an atom's unless the density has a maximum there.", "The values leave out spin–orbit coupling."], "values": {"mean_charges_e": {"Mg": 1.67, "Pt": -0.49, "Ge": 0.79}, "charges_of_unlike_sites_e": {"Pt1": -0.57, "Pt2": -0.47}, "mean_basin_volumes_Å3": {"Mg": 5.0, "Pt": 19.0, "Ge": 11.1}}, "structure": {"cell": {"a": 3.93, "c": 7.179}, "sites": [["Mg", "1a", 0, 0, 0], ["Pt", "1c", 0.5, 0.5, 0], ["Pt", "4i", 0, 0.5, 0.2798], ["Ge", "1d", 0.5, 0.5, 0.5]], "relaxed_in": "r²SCAN", "starting_structure": "a calculated one from the Alexandria database"}, "ground_state": {"method": "r²SCAN", "program": "our DFT code", "energy_above_hull_meV_per_atom": 0, "magnetic_order": "none"}, "run_times": {"this_property": ["Our DFT code, r²SCAN single point with Bader charges (7 atoms, 810 k-points): 21 s on 4 vCPUs (AMD EPYC)."]}}